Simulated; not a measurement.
{"formula": "C16H8Cl2N2O2S2", "space_group": "P-1", "property": "electric field gradients and quadrupole couplings", "method": {"name": "r²SCAN+rVV10", "program": "dft", "known_error": "In our tests on 74 crystals, 83 quadrupole couplings of various elements lay typically 10% from the measured ones, and within 25% four times in five, though small ones can be far off."}, "notes": ["The gradients are for atoms at rest. Vzz is the tensor's principal value of largest size. A coupling is the size of eQVzz/h, for the isotope's tabulated quadrupole moment Q (Stone, IAEA, INDC(NDS)-0833, 2021). A site's number counts its element's sites in the structure's order.", "Our tests had no ²H, and no ¹⁴N in a molecule. Where water or a CH₃, NH₃ or NH₄ group turns, a measured coupling is an average, and can be far smaller."], "caution": "Some of these results are doubtful; see the notes after them.", "structure": {"cell": {"a": 4.553, "b": 7.791, "c": 10.322, "alpha": 92.57, "beta": 100.22, "gamma": 94.64}, "sites": [["C", "2i", 0.0189, 0.036, 0.2456], ["C", "2i", 0.072, 0.6288, 0.6754], ["C", "2i", 0.0968, 0.3441, 0.2262], ["C", "2i", 0.1409, 0.1761, 0.1869], ["C", "2i", 0.1437, 0.9376, 0.6552], ["C", "2i", 0.1856, 0.7694, 0.6164], ["C", "2i", 0.4289, 0.4461, 0.039], ["C", "2i", 0.4441, 0.2596, 0.0207], ["H", "2i", 0.0564, 0.9063, 0.2137], ["H", "2i", 0.109, 0.4991, 0.6439], ["H", "2i", 0.2368, 0.045, 0.6082], ["H", "2i", 0.3456, 0.0185, 0.0725], ["O", "2i", 0.4122, 0.797, 0.0617], ["N", "2i", 0.3069, 0.1454, 0.09], ["S", "2i", 0.2451, 0.5295, 0.1618], ["Cl", "2i", 0.3776, 0.7338, 0.488]], "relaxed_in": "r²SCAN+rVV10", "starting_structure": "a measured one from the Crystallography Open Database"}, "values": {"sites": {"C1": {"Vzz_1e21_V_per_m2": 2.27, "asymmetry": 0.29}, "C2": {"Vzz_1e21_V_per_m2": 1.99, "asymmetry": 0.27}, "C3": {"Vzz_1e21_V_per_m2": -1.87, "asymmetry": 0.26}, "C4": {"Vzz_1e21_V_per_m2": -2.44, "asymmetry": 0.02}, "C5": {"Vzz_1e21_V_per_m2": 2.52, "asymmetry": 0.25}, "C6": {"Vzz_1e21_V_per_m2": -3.29, "asymmetry": 0.89}, "C7": {"Vzz_1e21_V_per_m2": -1.34, "asymmetry": 0.76}, "C8": {"Vzz_1e21_V_per_m2": 2.73, "asymmetry": 0.49}, "H1": {"Vzz_1e21_V_per_m2": 2.83, "asymmetry": 0.08, "isotope": "2H", "quadrupole_coupling_size_MHz": 0.196, "highest_NQR_line_MHz": 0.151}, "H2": {"Vzz_1e21_V_per_m2": 2.86, "asymmetry": 0.09, "isotope": "2H", "quadrupole_coupling_size_MHz": 0.198, "highest_NQR_line_MHz": 0.153}, "H3": {"Vzz_1e21_V_per_m2": 2.89, "asymmetry": 0.07, "isotope": "2H", "quadrupole_coupling_size_MHz": 0.199, "highest_NQR_line_MHz": 0.153}, "H4": {"Vzz_1e21_V_per_m2": 2.63, "asymmetry": 0.24, "isotope": "2H", "quadrupole_coupling_size_MHz": 0.182, "highest_NQR_line_MHz": 0.147}, "O": {"Vzz_1e21_V_per_m2": -12.6, "asymmetry": 0.6, "isotope": "17O", "quadrupole_coupling_size_MHz": 7.77, "highest_NQR_line_MHz": 2.2}, "N": {"Vzz_1e21_V_per_m2": -6.03, "asymmetry": 0.51, "isotope": "14N", "quadrupole_coupling_size_MHz": 2.98, "highest_NQR_line_MHz": 2.62}, "S": {"Vzz_1e21_V_per_m2": -19.7, "asymmetry": 0.99, "isotope": "33S", "quadrupole_coupling_size_MHz": 33.0, "highest_NQR_line_MHz": 19.0}, "Cl": {"Vzz_1e21_V_per_m2": 35.2, "asymmetry": 0.12, "Vzz_axis": "towards a neighbouring C", "isotope": "35Cl", "quadrupole_coupling_size_MHz": 69.5, "highest_NQR_line_MHz": 34.8}}}, "ground_state": {"method": "r²SCAN+rVV10", "program": "dft", "energy_above_hull_meV_per_atom": 279, "magnetic_order": "none"}, "notes_on_the_results": {"notes": ["By Löwdin's projections, Cl's p orbital along the axis of Vzz holds 1.28 electrons, and the two across it 1.94 each on average. These counts move charge from anions to cations, so they compare only between sites with like neighbours, and to about 0.03 electron. In our tests such counts followed large changes of a gradient, but not always those of about 10%.", "Where the asymmetry is near 1, Vzz's sign and axis say little.", "The remaining notes are on the crystal's structure and ground state.", "In our tests on crystals of molecules, so narrow a gap in r²SCAN+rVV10 was typically 25 to 40% narrower than HSE06's, which may itself be too narrow."]}, "run_times": {"this_property": ["r²SCAN+rVV10 single point with electric field gradients (32 atoms, 120 k-points): 16 s on 16 vCPUs (AMD EPYC).", "r²SCAN+rVV10 single point (32 atoms, 120 k-points): 21 s on 16 vCPUs (AMD EPYC).", "Together these used 9.9 vCPU-minutes."]}}